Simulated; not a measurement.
{"formula": "CsKZnH4", "space_group": "Cmcm", "property": "band gap", "method": {"name": "HSE06, without phonons or spin–orbit coupling, but for the values that name the coupling", "program": "dft", "known_error": "In our tests on crystals other than halides to which it gave 4 to 6 eV, HSE06 missed 14 measured band gaps by 0.4 eV on average, nearly always too narrow, and 28 edges of absorption by as much, either way."}, "notes": ["Coordinates of k are in the reciprocal axes of the conventional cell."], "structure": {"cell": {"a": 5.478, "b": 10.171, "c": 10.434}, "sites": [["Cs", "4a", 0, 0, 0], ["K", "4c", 0, 0.2904, 0.25], ["Zn", "4c", 0, 0.6226, 0.25], ["H", "8f", 0, 0.2852, 0.6197], ["H", "8g", 0.242, 0.5301, 0.25]], "relaxed_in": "r²SCAN", "starting_structure": "a calculated one from the Alexandria database"}, "values": {"band_gap_eV": 4.47, "gap_type": "direct", "valence_top_at": "zone-boundary point k = (0, 1, 0)", "conduction_bottom_at": "zone-boundary point k = (0, 1, 0)", "least_direct_gap_eV": 4.47, "band_gap_with_spin_orbit_eV": 4.47}, "ground_state": {"method": "r²SCAN", "program": "dft", "energy_above_hull_meV_per_atom": 52, "band_gap_eV": 3.84, "magnetic_order": "none"}, "notes_on_the_results": {"notes": ["Spin–orbit coupling doesn't change the gap in r²SCAN on this structure, and so is taken not to change HSE06's."]}, "run_times": {"this_property": ["HSE06 single point with band energies (14 atoms, 24 k-points, bands at 3 k-points): 15 s on 16 vCPUs (Intel Xeon).", "r²SCAN+SOC single point with band energies (14 atoms, 48 k-points, with a search for the band edges over many further k-points): 17 s on 16 vCPUs (Intel Xeon).", "Together these used 8.5 vCPU-minutes.", "Of these, the runs added for a study of the band edges with spin–orbit coupling (methods run: r²SCAN+SOC) used 4.5 vCPU-minutes.", "A calculation may also rest on runs that weren't added for it."]}}